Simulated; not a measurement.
{"material": "HfO2 with La on 12.5% of the cation sites and Mo on 6.25% of the cation sites, stress-free", "series": ["Fluorite oxides with 4 La on cation sites and 2 Mo on cation sites, in a cell of 32 formula units, stress-free: the host changes", "HfO2 with 4 X on cation sites and 2 Mo on cation sites, in a cell of 32 formula units, stress-free: the element X changes", "HfO2 with 2n La on cation sites and n Mo on cation sites, in a cell of 32 formula units, stress-free: the number n changes"], "method": "Plane-wave PAW DFT in our DFT code, with static nuclei, in a neutral periodic cell of 32 formula units, Hf26La4Mo2O64. Structures were searched with the learned potential PET-MAD, which also proposed the steps, and relaxed on r²SCAN+rVV10's forces at the k-point (¼, ¼, ¼). Values in r²SCAN, PBEsol and LDA are each relaxed again in that functional, on its own lattice, and HSE06's are single points on the r²SCAN+rVV10 structures. Energies, gaps and charges are taken on four k-points that include Γ, after a search for lower electronic states, which also tries spin in the main method, and in the others if the gap is narrow. A gap is between the last filled and the first empty level there, a defect's included. The smooth cutoff is centred at 570 eV, or 510 eV in HSE06. The cell's edges are free and its angles held. The polar phase's long axis is a, its polar and spacer layers alternate along b, and its polar axis is c. Space groups are those of the pure oxides. The starting state was tested for a plateau by relaxing its atoms further, towards 0.001 eV/Å, and then its cell if they moved, and any fall of over 0.5 meV per formula unit was kept. The reversed states and any minimum on a route weren't tested so. The cations are in one fixed quasi-random arrangement. Coordinations are Hoppe's effective ones, with their weighted bond lengths. The dopants' and vacancies' sites aren't searched again in the reversed state, so it can differ in energy. Uniform reversal is a climbing elastic band on which the rows of anions along c are held in step, as is the ions' net shift along a and b. The atoms are otherwise free. A barrier is its top over the starting state. That top wasn't tested for a second unstable direction, so a lower way may lie beside it. The polarisation is half the charge that a reversal moves along c, by Berry phases. Those phases, and the images' and the reversed state's energies, are at (¼, ¼, ¼). The steepest slope is the field along c at which the band's own path would run downhill throughout. Nothing is relaxed in a field, so it only estimates the intrinsic coercive field. Real films switch by nuclei and moving walls, at lower fields. The free path holds no atoms, and its barrier depends on the cell's size. It was searched with PET-MAD, on which its way between the saddles rests. The other methods have only the saddle that is highest in the main one.", "known_errors": ["The checks against measurements give mean differences, for r²SCAN+rVV10 unless another method is named. Our marks were set beforehand. A value's is in brackets, and changes between compositions or stresses have to be within 50% of their size, with 80% going the right way.", "The polarisation by the tetragonal route, against spontaneous ones inferred from Y-doped HfO2 films: 12% off on 3 values (mark 20%). This met our marks.", "That polarisation, against √3 times the remanent one of (111) HfO2 films with Ce, Y or Zr: 2.1 times as large on 5 values (mark 20%); the changes are 46% off; 2 of 2 go the right way. This missed our marks. A remanent value counts only the part of a film that is polar and switches.", "The steepest slope of a uniform reversal's energy against its polarisation, on the route where it's least, against the coercive fields along c of (111) HfO2 films with Ce, Y or Zr: 7.7 times as large on 5 values (mark 50%). This missed our marks. Films switch by nuclei and moving walls.", "Barriers have no measured values. Other dopants weren't checked, nor the effects of vacancies or strain.", "VASP's r²SCAN+rVV10 differs by 4% on 22 barriers (of 74 meV per formula unit on average).", "In undoped crystals, on 24 barriers (of 106 meV per formula unit on average), the differences from the RPA are 5% for r²SCAN+rVV10, 7% for r²SCAN, 5% for PBEsol, 9% for LDA and 12% for HSE06.", "The free path is searched twice, the second time harder, and the lower sound one is kept. ", "Our DFT code warns that the Berry phases' mesh is coarse, but 2×2×4 k-points changed 15 polarisations by 0.3% at most.", "Another quasi-random arrangement of the dopants changed 48 uniform barriers by 11% on average, and 37 meV per formula unit at most."], "doubts": ["Some of these results are doubtful; see the notes after them."], "starting_state": {"r²SCAN+rVV10": {"a_b_c_A": [5.326, 5.106, 5.123], "volume_per_cation_site_A3": 34.82, "by_element": {"La": {"coordination": 6.8, "bond_A": 2.38, "bader_charge_e": 2.15}, "Hf": {"coordination": 6.5, "bond_A": 2.13, "bader_charge_e": 2.72}, "Mo": {"coordination": 4.9, "bond_A": 1.887, "bader_charge_e": 2.83}, "O": {"coordination": 3.1, "bond_A": 2.115, "bader_charge_e": -1.33}}, "mean_anion_shifts_from_fluorite_A": {"tetragonal_along_a": 0.362, "polar_along_c": 0.252, "antipolar_along_c": 0.256}}, "gap_eV": {"r²SCAN+rVV10": 2.08, "HSE06": 3.06}}, "uniform_reversal": {"by the tetragonal structure": {"motion": "The threefold oxygens go back through their fluorite sites, and the same layers end polar.", "no_band_to_a_reversed_state": "In r²SCAN+rVV10 the reversed state relaxed to a structure nearer to the Pbcn phase. It ended 0.29 Å rms from the pure Pbcn phase, with 2 atoms over 0.7 Å from its sites, and 27% of the way to the tetragonal phase.", "HSE06_along_the_band": {"about": "The r²SCAN+rVV10 top is image 3, where the start is 0. HSE06 was run on each inner image whose r²SCAN+rVV10 energy over the start is positive and exceeds 80% of HSE06's at that top, and its highest counts as its top. Its own path wasn't relaxed.", "energy_by_image_meV_per_formula_unit": {"2": 9.9, "3": 11.7, "4": 3.3}}, "r²SCAN+rVV10": {"tetragonal_minimum": "a distorted one, in which only 35% of the Hf and Zr that could have eight bonds keep them", "anions'_mean_travel_against_the_cations_A": 0.203, "effective_charge_of_an_anion_over_that_travel_e": -1.96, "images": {"charge_switched_uC_per_cm2": [0.0, 5.9, 11.7, 16.9, 24.2, 33.1, 36.5], "energy_meV_per_formula_unit": [0.0, 8.0, 19.5, 22.9, 13.4, -6.9, -17.3], "largest_force_left_eV_per_A": 0.06}}, "top": {"r²SCAN+rVV10": {"a_b_c_A": [5.359, 5.131, 5.125], "volume_per_cation_site_A3": 35.23, "by_element": {"La": {"coordination": 7.0, "bond_A": 2.404, "bader_charge_e": 2.16}, "Hf": {"coordination": 6.1, "bond_A": 2.119, "bader_charge_e": 2.73}, "Mo": {"coordination": 4.5, "bond_A": 1.836, "bader_charge_e": 2.85}, "O": {"coordination": 2.8, "bond_A": 2.099, "bader_charge_e": -1.33}}, "mean_anion_shifts_from_fluorite_A": {"tetragonal_along_a": 0.353, "polar_along_c": 0.153, "antipolar_along_c": 0.134}}, "gap_eV": {"r²SCAN+rVV10": 2.2, "HSE06": 3.21}}}, "with the layers changing roles": {"motion": "The spacer layers turn polar as the polar ones turn into spacers. Halfway is the Pbcn structure, or the tetragonal one where the antipolar shift vanishes.", "barrier_meV_per_formula_unit": {"r²SCAN+rVV10": 25.2, "r²SCAN": 19.9, "PBEsol": 22.0, "LDA": 26.0, "HSE06": 16.4}, "HSE06_along_the_band": {"about": "The r²SCAN+rVV10 top is image 18, where the start is 0. HSE06 was run on each inner image whose r²SCAN+rVV10 energy over the start is positive and exceeds 80% of HSE06's at that top, and its highest counts as its top. Its own path wasn't relaxed.", "energy_by_image_meV_per_formula_unit": {"5": 5.4, "6": 8.2, "7": 9.6, "8": 8.5, "9": 4.4, "16": 6.9, "17": 13.3, "18": 16.2, "19": 16.4, "20": 14.2, "the band's end": 14.7}}, "polarisation_uC_per_cm2": {"r²SCAN+rVV10": 43.9, "r²SCAN": 40.7, "PBEsol": 43.9, "LDA": 46.8}, "steepest_slope_as_a_field_there_and_back_MV_per_cm": {"r²SCAN": [10.4, 16.4], "LDA": [9.1, 4.8]}, "reversed_state's_energy_meV_per_formula_unit": {"r²SCAN+rVV10": 17.0, "r²SCAN": 16.0, "PBEsol": 14.7, "LDA": 15.9}, "no_field": "In r²SCAN+rVV10 and PBEsol the band takes another way, or is too irregular for one.", "antipolar_shift_near_halfway_A": {"r²SCAN+rVV10": 0.02, "r²SCAN": 0.02, "PBEsol": 0.01, "LDA": 0.02}, "r²SCAN+rVV10": {"anions'_mean_travel_against_the_cations_A": 0.487, "effective_charge_of_an_anion_over_that_travel_e": -1.96, "images": {"charge_switched_uC_per_cm2": [0.0, 5.0, 1.8, 3.3, 6.1, 10.4, 15.2, 21.6, 25.0, 29.6, 33.9, 37.6, 41.2, 47.5, 51.2, 55.8, 61.4, 67.0, 72.5, 77.9, 82.8, 87.9], "energy_meV_per_formula_unit": [0.0, 4.2, 0.6, 2.2, 7.1, 13.3, 17.8, 20.2, 19.8, 16.7, 12.9, 9.2, 5.4, 4.0, 8.3, 11.8, 17.6, 23.1, 25.1, 23.6, 19.5, 17.0], "largest_force_left_eV_per_A": 0.08}}, "top": {"r²SCAN+rVV10": {"a_b_c_A": [5.336, 5.149, 5.109], "volume_per_cation_site_A3": 35.09, "by_element": {"La": {"coordination": 7.1, "bond_A": 2.402, "bader_charge_e": 2.15}, "Hf": {"coordination": 6.2, "bond_A": 2.12, "bader_charge_e": 2.73}, "Mo": {"coordination": 4.6, "bond_A": 1.856, "bader_charge_e": 2.84}, "O": {"coordination": 2.9, "bond_A": 2.104, "bader_charge_e": -1.33}}, "mean_anion_shifts_from_fluorite_A": {"tetragonal_along_a": 0.338, "polar_along_c": -0.145, "antipolar_along_c": 0.144}}, "gap_eV": {"r²SCAN+rVV10": 2.34, "HSE06": 3.34}}}, "across the cation planes": {"motion": "The threefold oxygens go on through a plane of cations, by the Pbcm structure. That moves charge the opposite way to the other two routes.", "barrier_meV_per_formula_unit": {"r²SCAN+rVV10": 163.2, "r²SCAN": 175.8, "PBEsol": 160.5, "LDA": 156.8, "HSE06": 193.2}, "polarisation_uC_per_cm2": {"r²SCAN+rVV10": 74.4, "r²SCAN": 76.6, "PBEsol": 74.5, "LDA": 73.9}, "steepest_slope_as_a_field_there_and_back_MV_per_cm": {"r²SCAN+rVV10": [17.2, 22.2], "r²SCAN": [17.8, 23.9], "PBEsol": [17.4, 21.6], "LDA": [18.1, 21.0]}, "reversed_state's_energy_meV_per_formula_unit": {"r²SCAN+rVV10": 2.0, "r²SCAN": 0.5, "PBEsol": 1.6, "LDA": 2.6}, "r²SCAN+rVV10": {"anions'_mean_travel_against_the_cations_A": 0.794, "effective_charge_of_an_anion_over_that_travel_e": -2.04, "images": {"charge_switched_uC_per_cm2": [0.0, 7.9, 18.3, 31.3, 46.1, 60.9, 74.6, 86.1, 102.4, 119.0, 132.1, 141.6, 148.8], "energy_meV_per_formula_unit": [0.0, 8.6, 38.4, 86.5, 134.8, 157.2, 162.0, 162.8, 147.5, 98.6, 37.3, 9.6, 2.0], "largest_force_left_eV_per_A": 0.07}}, "top": {"r²SCAN+rVV10": {"a_b_c_A": [5.302, 5.014, 5.118], "volume_per_cation_site_A3": 34.02, "by_element": {"La": {"coordination": 6.9, "bond_A": 2.405, "bader_charge_e": 2.14}, "Hf": {"coordination": 6.3, "bond_A": 2.123, "bader_charge_e": 2.71}, "Mo": {"coordination": 5.6, "bond_A": 1.944, "bader_charge_e": 2.81}, "O": {"coordination": 3.0, "bond_A": 2.111, "bader_charge_e": -1.32}}, "mean_anion_shifts_from_fluorite_A": {"tetragonal_along_a": 0.381, "polar_along_c": 0.721, "antipolar_along_c": 0.713}}, "gap_eV": {"r²SCAN+rVV10": 1.59, "HSE06": 2.59}}}}, "easiest_uniform_route": {"r²SCAN+rVV10": "with the layers changing roles", "r²SCAN": "with the layers changing roles", "PBEsol": "with the layers changing roles", "LDA": "with the layers changing roles", "HSE06": "with the layers changing roles"}, "lowest_free_path_found": {"search": "PET-MAD relaxed 8 paths, towards 2 reversed states. The one that was kept, by its r²SCAN+rVV10 top, began as the route with the layers changing roles, taken as a moving front. It has 1 high summit in PET-MAD, of which r²SCAN+rVV10 refined 1.", "barrier_meV_per_formula_unit": {"r²SCAN+rVV10": 17.9, "r²SCAN": 16.2, "PBEsol": 15.2, "LDA": 16.5, "HSE06": 14.1}, "PET-MAD": {"deepest_well_on_the_way_under_both_polar_states_meV_per_formula_unit": 21}, "r²SCAN+rVV10": {"barrier_eV_per_cell": 0.57, "barrier_over_the_lowest_uniform_one": 0.71, "rows_of_oxygen_at_the_top": {"under a fifth of the way": 0, "on their way": 1, "over four fifths of the way": 15}}, "top": {"r²SCAN+rVV10": {"a_b_c_A": [5.328, 5.134, 5.11], "volume_per_cation_site_A3": 34.95, "by_element": {"La": {"coordination": 6.8, "bond_A": 2.384, "bader_charge_e": 2.15}, "Hf": {"coordination": 6.4, "bond_A": 2.126, "bader_charge_e": 2.73}, "Mo": {"coordination": 5.0, "bond_A": 1.884, "bader_charge_e": 2.84}, "O": {"coordination": 3.0, "bond_A": 2.11, "bader_charge_e": -1.33}}, "mean_anion_shifts_from_fluorite_A": {"tetragonal_along_a": 0.355, "polar_along_c": -0.208, "antipolar_along_c": 0.211}}, "gap_eV": {"r²SCAN+rVV10": 2.3, "HSE06": 3.29}}}, "changes": {"from": "HfO2, stress-free", "the barrier to uniform reversal with the layers changing roles, in meV per formula unit": "Not compared, as the two cases' bands pass by different structures halfway.", "the barrier to uniform reversal across the cation planes, in meV per formula unit": {"r²SCAN+rVV10": -4.5, "r²SCAN": -6.2, "PBEsol": -10.0, "LDA": -9.4, "HSE06": -6.9, "methods_agree_on_the_sign": "yes"}, "the barrier on the lowest free path found, in meV per formula unit": {"r²SCAN+rVV10": -43.0, "r²SCAN": -49.2, "PBEsol": -44.8, "LDA": -43.2, "methods_agree_on_the_sign": "yes", "note": "The two paths lead to different reversed states, by different routes, which the methods can rank differently."}, "the polarisation that reverses across the cation planes, in μC/cm²": {"r²SCAN+rVV10": 6.2, "r²SCAN": 7.3, "PBEsol": 6.8, "LDA": 6.5, "methods_agree_on_the_sign": "yes"}}, "r²SCAN+rVV10_structure_at_the_top_with_the_layers_changing_roles": {"cell_A": [[10.673, 0.0, 0.0], [0.0, 10.297, 0.0], [0.0, 0.0, 10.218]], "fractional_positions": {"La": "0.0083 0.9957 0.0190; 0.5045 0.4918 0.5236; 0.4934 0.7499 0.7762; 0.7496 0.5065 0.2708", "Hf": "0.0108 0.0007 0.5300; 0.9843 0.2503 0.2800; 0.9996 0.2621 0.7700; 0.0021 0.4904 0.0234; 0.0016 0.5052 0.5339; 0.9863 0.7604 0.2811; 0.9921 0.7480 0.7712; 0.2340 0.9921 0.2769; 0.2418 0.9975 0.7832; 0.2587 0.2628 0.0195; 0.2712 0.2365 0.5257; 0.2336 0.5067 0.7657; 0.2662 0.7681 0.0317; 0.2540 0.7688 0.5383; 0.5149 0.0004 0.0271; 0.5053 0.9961 0.5206; 0.4925 0.2563 0.7856; 0.4954 0.5085 0.0271; 0.5046 0.7710 0.2668; 0.7552 0.0034 0.2732; 0.7379 0.9932 0.7725; 0.7706 0.2428 0.0182; 0.7661 0.2581 0.5370; 0.7332 0.4851 0.7853; 0.7673 0.7541 0.0215; 0.7565 0.7655 0.5331", "Mo": "0.2174 0.4983 0.2662; 0.5128 0.2465 0.2734", "O": "0.1833 0.1164 0.1295; 0.0873 0.1136 0.3744; 0.1746 0.1052 0.6191; 0.1003 0.1224 0.8574; 0.0948 0.3648 0.1519; 0.1708 0.3710 0.3898; 0.1034 0.3743 0.6447; 0.1472 0.3734 0.9002; 0.1614 0.6020 0.1274; 0.0706 0.5950 0.3621; 0.1438 0.6215 0.6282; 0.0698 0.6011 0.8705; 0.1261 0.8499 0.1558; 0.1396 0.8612 0.4014; 0.1072 0.8705 0.6500; 0.1490 0.8547 0.8892; 0.4270 0.1726 0.1332; 0.3409 0.0982 0.3955; 0.4327 0.1543 0.6166; 0.3381 0.1456 0.8746; 0.3275 0.4176 0.1510; 0.4070 0.3300 0.3773; 0.3453 0.3731 0.6613; 0.3994 0.3724 0.9179; 0.4190 0.6709 0.1157; 0.3161 0.6031 0.3554; 0.3718 0.6387 0.6238; 0.3188 0.6275 0.8938; 0.3684 0.9107 0.1556; 0.3973 0.8503 0.4089; 0.3528 0.9056 0.6420; 0.3814 0.8987 0.9126; 0.6601 0.1240 0.1276; 0.5788 0.1054 0.3570; 0.6761 0.1068 0.6169; 0.5848 0.1049 0.8698; 0.5746 0.3765 0.1669; 0.6463 0.3386 0.3998; 0.6199 0.3544 0.6673; 0.6482 0.3525 0.9190; 0.6525 0.6184 0.0933; 0.5811 0.6304 0.3654; 0.6691 0.6205 0.6322; 0.5664 0.5632 0.8564; 0.6147 0.8826 0.1510; 0.6507 0.8832 0.3985; 0.6130 0.8802 0.6426; 0.6456 0.8753 0.9110; 0.8980 0.1323 0.1509; 0.8287 0.1503 0.3822; 0.9278 0.1560 0.6211; 0.8436 0.1316 0.8743; 0.8611 0.3729 0.1331; 0.9103 0.3821 0.4058; 0.8581 0.4013 0.6478; 0.8960 0.3784 0.8923; 0.9156 0.6386 0.1250; 0.8402 0.6737 0.3819; 0.9114 0.6570 0.6184; 0.8248 0.6328 0.8745; 0.8557 0.8717 0.1577; 0.9036 0.9094 0.3921; 0.8601 0.8998 0.6431; 0.8838 0.8668 0.8865"}}, "notes_on_the_results": {"doubts": ["In PET-MAD the free path passes through a structure 21 meV per formula unit below both polar states. The barrier that is given counts from the start, and the climb out of that structure is larger."]}, "run_times": ["tighter r²SCAN+rVV10 relaxations of the phases in our DFT code, 13 runs (96 atoms): 53 to 256 s each on 8 vCPUs (AMD EPYC, Intel Xeon).", "one route's r²SCAN+rVV10 relaxations and elastic bands in our DFT code, with starts and steps from PET-MAD, 3 runs (96 atoms): 1,140 to 3,808 s each on 8 vCPUs (AMD EPYC, Intel Xeon).", "a search for paths with PET-MAD, and its r²SCAN+rVV10 saddles in our DFT code, 2 runs (96 atoms): 912 to 1,223 s each on 16 vCPUs (AMD EPYC, Intel Xeon).", "r²SCAN+rVV10 single points in our DFT code, with a search for lower electronic states and Bader charges (96 atoms): 2,200 s on 8 vCPUs (AMD EPYC).", "the phases, bands and saddle relaxed again in r²SCAN, in our DFT code, with steps from PET-MAD (96 atoms): 2,567 s on 8 vCPUs (AMD EPYC).", "tighter r²SCAN relaxations of the phases in our DFT code (96 atoms): 291 s on 8 vCPUs (AMD EPYC).", "r²SCAN single points in our DFT code, with a search for lower electronic states (96 atoms): 575 s on 8 vCPUs (AMD EPYC).", "the phases, bands and saddle relaxed again in PBEsol, in our DFT code, with steps from PET-MAD (96 atoms): 1,899 s on 8 vCPUs (AMD EPYC).", "tighter PBEsol relaxations of the phases in our DFT code (96 atoms): 209 s on 8 vCPUs (Intel Xeon).", "PBEsol single points in our DFT code, with a search for lower electronic states (96 atoms): 271 s on 8 vCPUs (Intel Xeon).", "the phases, bands and saddle relaxed again in LDA, in our DFT code, with steps from PET-MAD (96 atoms): 3,200 s on 8 vCPUs (AMD EPYC).", "tighter LDA relaxations of the phases in our DFT code (96 atoms): 353 s on 8 vCPUs (AMD EPYC).", "LDA single points in our DFT code, with a search for lower electronic states (96 atoms): 186 s on 8 vCPUs (AMD EPYC).", "HSE06 single points in our DFT code, with a search for lower electronic states, 4 runs (96 atoms): 15 to 96 s each on one H100.", "r²SCAN+rVV10 single points in our DFT code, with a search for lower electronic states and Berry phases (96 atoms): 5,255 s on 8 vCPUs (Intel Xeon).", "r²SCAN single points in our DFT code, with a search for lower electronic states and Berry phases (96 atoms): 3,464 s on 8 vCPUs (Intel Xeon).", "PBEsol single points in our DFT code, with a search for lower electronic states and Berry phases (96 atoms): 599 s on 8 vCPUs (Intel Xeon).", "LDA single points in our DFT code, with a search for lower electronic states and Berry phases (96 atoms): 936 s on 8 vCPUs (AMD EPYC).", "r²SCAN+rVV10 single points in our DFT code, with a search for lower electronic states, 2 runs (96 atoms): 255 to 313 s each on 8 vCPUs (AMD EPYC)."]}